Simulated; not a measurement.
{"formula": "YTaRh2Sb2", "space_group": "Pmn2_1", "property": "effective masses", "method": {"name": "r²SCAN without spin–orbit coupling or phonons, as the bare bands' conductivity masses, averaged over each edge's carriers at 300 K", "program": "The DFT code and BoltzTraP2 26.3.1", "known_error": "We have no test on the edges of a gap that may lie between d levels, whose masses depend strongly on the functional."}, "notes": ["A carrier's mass is the harmonic mean over directions.", "The distance to the next band is the least at one k-point, among the states within 0.1 eV of the edge.", "Spin–orbit coupling on its heavy atoms can change the masses markedly.", "Coordinates of k are in the reciprocal axes of the conventional cell.", "The remaining notes are on the crystal's structure and ground state.", "With spin–orbit coupling a gap in r²SCAN is usually too narrow, so it needn't be nearer the real one than the gap without."], "caution": "The crystal's structure or ground state is in some doubt; see the notes after the results.", "values": {"electron_mass_mₑ": 1.0, "electron_masses_by_direction_mₑ": {"along c": 0.66, "along a": 1.2, "along b": 1.5}, "electron_density_of_states_mass_mₑ": 1.6, "effective_density_of_conduction_states_at_300_K_per_cm3": 4.9e+19, "conduction_bottom_at": "near k = (0.46, 0, 0)", "distance_to_the_next_conduction_band_eV": 0.0, "hole_mass_mₑ": 0.71, "hole_masses_by_direction_mₑ": {"along a": 0.38, "along c": 0.65, "along b": 31}, "hole_density_of_states_mass_mₑ": 1.3, "effective_density_of_valence_states_at_300_K_per_cm3": 3.6e+19, "valence_top_at": "Γ", "distance_to_the_next_valence_band_eV": 0.08}, "structure": {"cell": {"a": 4.467, "b": 8.98, "c": 6.334}, "sites": [["Y", "2a", 0, 0.123, 0], ["Ta", "2a", 0, 0.6198, 0.0126], ["Rh", "2a", 0, 0.3917, 0.2735], ["Rh", "2a", 0, 0.8479, 0.2332], ["Sb", "2a", 0, 0.1309, 0.4958], ["Sb", "2a", 0, 0.6245, 0.5222]], "relaxed_in": "r²SCAN", "starting_structure": "a calculated one from the Open Quantum Materials Database"}, "ground_state": {"method": "r²SCAN", "program": "dft", "energy_above_hull_meV_per_atom": 0, "magnetic_order": "none"}, "notes_on_the_results": {"notes": ["The remaining notes are on the crystal's structure and ground state.", "Without spin–orbit coupling, a narrow gap in r²SCAN of a compound of Sb, Te, Hg or Tl can be too wide as well as too narrow."]}, "run_times": {"this_property": ["r²SCAN single point with band energies, 2 runs (12 atoms, 96 k-points): 20 s (bands at 1 k-point) and 36 s (bands at 48 k-points) on 4 vCPUs (AMD EPYC).", "r²SCAN single point with band energies, 5 runs (12 atoms, 96 k-points): from 24 s (bands at 199 k-points) to 30 s (bands at 320 k-points) on 16 vCPUs (AMD EPYC), summing to 2.2 min.", "BoltzTraP2, band interpolation and Boltzmann transport (12 atoms, 8 bands, 693 irreducible k-points): 19 s on 4 vCPUs (Intel Xeon).", "Together these used 40 vCPU-minutes."]}}